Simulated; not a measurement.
{"formula": "Rb3LiNp2Se6", "space_group": "C2/m", "property": "refractive index and optical absorption", "method": {"name": "r²SCAN+rVV10 by independent particles, moved to HSE06's gap, without excitons, local fields, phonons or spin–orbit coupling", "program": "dft", "known_error": "We have no test on magnets, and in our tests on 54 other crystals with direct gaps over 1.2 eV, it missed the refractive index measured below the gap by 3% on average."}, "notes": ["In a magnet one shift for all transitions is crude, and those within an ion's own shell, which colour many such crystals, are missing. With Np, spin–orbit coupling could lower the edge by anything from almost nothing to about 1.2 eV, and no value from this spectrum is corrected for that. If p, d or f levels of Np form a band edge, spin–orbit coupling mixes them, which can brighten a weak or forbidden transition, though not one that parity forbids, and can shrink the spread between polarisations. r²SCAN+rVV10 misplaces the f levels of Np, so the transitions from or to them are unreliable.", "Spin–orbit coupling, which is left out, splits a partly filled f shell, and may change the gap and this spectrum markedly.", "The onsets share the error of HSE06's gap. We have no test on such magnets, and in our tests on four magnetic dioxides of actinides HSE06 missed the measured gap by 0.3 eV on average.", "The remaining notes are on the crystal's structure and ground state.", "A partly filled 5f shell has several states in r²SCAN, and a calculation can end in one that is up to 0.1 eV per atom above the lowest, with another gap and another ranking of the magnetic orders.", "The ground state's moments on neptunium are the spins alone, without the orbital moments that spin–orbit coupling brings. The real moments on neptunium, and their order, may be quite different, or they may vanish.", "r²SCAN puts the filled 5f levels of neptunium too high and the empty ones too low, so the real gap may be much wider than r²SCAN's.", "With spin–orbit coupling a gap in r²SCAN+rVV10 is usually too narrow, so it needn't be nearer the real one than the gap without.", "r²SCAN+rVV10 can choose the wrong magnetic order, or give one to a crystal that really has none."], "caution": "The crystal's structure or ground state is in some doubt; see the notes after the results.", "values": {"refractive_index_at_long_wavelengths": 2.26, "electronic_permittivity": 5.13, "refractive_index_at_589_nm": 2.46, "refractive_index_at_589_nm_by_polarisation": {"perpendicular to the ab plane": 2.28, "at 28° from b": 2.53, "at 28° from a": 2.56}, "birefringence_at_long_wavelengths": 0.158, "birefringence_at_589_nm": 0.278, "abbe_number": null, "onset_of_direct_absorption_at_1_per_μm_eV": 2.34, "onset_above_band_gap_eV": 0.04, "onset_of_direct_absorption_at_10_per_μm_eV": 2.97, "direct_absorption_at_589_nm_per_μm": 0, "efficiency_of_an_ideal_solar_cell_0.5_μm_thick_by_direct_absorption_percent": 15.2}, "structure": {"cell": {"a": 7.307, "b": 12.669, "c": 8.2, "beta": 107.08}, "sites": [["Rb", "2a", 0, 0, 0], ["Rb", "4g", 0, 0.3413, 0], ["Li", "2d", 0, 0.5, 0.5], ["Np", "4h", 0, 0.1673, 0.5], ["Se", "4i", 0.2197, 0, 0.6917], ["Se", "8j", 0.2391, 0.3264, 0.6972]], "relaxed_in": "r²SCAN+rVV10", "starting_structure": "a calculated one from the Alexandria database"}, "ground_state": {"method": "r²SCAN+rVV10", "program": "dft", "energy_above_hull_meV_per_atom": 11, "magnetic_order": "antiferromagnetic"}, "notes_on_the_results": {"notes": ["Every transition is moved up by 1.10 eV, which makes the least direct gap 2.30 eV, as in HSE06. That is also its band gap.", "The transition across r²SCAN+rVV10's least direct gap is forbidden or nearly so: its Kane energy 2|p|²/m is under 0.01 eV. The first transition at that point whose mean Kane energy is 1 eV or more lies 1.83 eV higher.", "Some polarisation reaches 1 per μm at 2.30 eV, and at 2.52 eV all of them do, a spread of 0.22 eV. The first polarisation lies at 27° from b and the last at 24° from c, 80° apart. In between, the strongest absorption falls back to 1.6 per μm, at 2.35 eV.", "Up to 9 eV, the mean ε₂, smoothed by 0.1 eV, has peaks of 4.9 at 4.5 eV and 5.3 at 5.3 eV.", "The mean index rises by 0.1307 from 656 to 486 nm, for an Abbe number of 11.2, which doesn't count, since the crystal absorbs at or near those wavelengths.", "Sunlight (AM1.5G) offers 9.0 mA/cm² above the band gap of 2.30 eV, of which a film 500 nm thick on a mirror, with no reflection at its front, absorbs 8.3. With only the radiative loss of a perfect absorber with that gap, a film's efficiency would be 15.2%.", "The remaining notes are on the crystal's structure and ground state.", "The ground state's band edges weren't searched for again with spin–orbit coupling, so its gap with that may be too wide."]}, "run_times": {"this_property": ["HSE06 single point with band energies, 2 runs (24 atoms, 12 k-points, bands at 8 k-points, spin-polarised): 20 to 22 min each on 32 vCPUs (Intel Xeon).", "PBEsol+U single point, 2 runs (24 atoms, 4 k-points, spin-polarised): 26 s to 6.2 min each on 4 vCPUs (Intel Xeon).", "PBEsol+U search for the lowest filling of the orbitals (24 atoms, 4 k-points, spin-polarised, light settings): 7.5 min on 4 vCPUs (Intel Xeon).", "r²SCAN+rVV10 single point with independent-particle optics, with its SCF unconverged, 2 runs (24 atoms, 72 k-points, spin-polarised): 6.0 min (175 empty bands) and 10 min (1 k-point for the optics, 86 empty bands) on 16 vCPUs.", "r²SCAN+rVV10 single point with independent-particle optics, 2 runs (24 atoms, 72 k-points, spin-polarised): 11 min (1 k-point for the optics, 86 empty bands) and 24 min (175 empty bands, k·p interpolation between the k-points) on 32 vCPUs.", "Together these used 47 vCPU-hours."]}}